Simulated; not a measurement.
{"formula": "Hf3TiCr8", "space_group": "P3m1", "property": "altermagnetism and spin splitting", "method": {"name": "r²SCAN", "program": "dft", "known_error": "Its classing of a given order agreed with a second analysis for all 137 antiferromagnets in our tests, so it is as sure as the calculated order and structure."}, "notes": ["The values leave out spin–orbit coupling.", "The remaining notes are on the crystal's structure and ground state.", "r²SCAN puts the magnetic metals Cr, Fe and Co too low in energy beside many of their compounds, so one that has been made can seem unstable, most of all where that element is among its competing phases.", "r²SCAN can give a metal moments that are too large, or that the real one lacks, and can choose the wrong order."], "caution": "The crystal's structure or ground state is in some doubt; see the notes after the results.", "structure": {"cell": {"a": 5.011, "c": 8.03}, "sites": [["Hf", "1a", 0, 0, 0], ["Hf", "1a", 0, 0, 0.381], ["Hf", "1b", "1/3", "2/3", 0.5071], ["Ti", "1b", "1/3", "2/3", 0.8824], ["Cr", "1c", "2/3", "1/3", 0.4431], ["Cr", "1c", "2/3", "1/3", 0.9417], ["Cr", "3d", 0.4969, 0.5031, 0.1884], ["Cr", "3d", 0.8357, 0.1643, 0.6959]], "relaxed_in": "r²SCAN", "starting_structure": "a calculated one from the Alexandria database"}, "values": {"is_altermagnet": false, "largest_spin_moment_within_a_sphere_μB": 1.38}, "ground_state": {"method": "r²SCAN", "program": "dft", "energy_above_hull_meV_per_atom": 115, "magnetic_order": "antiferromagnetic"}, "notes_on_the_results": {"notes": ["In the calculated order, spins are opposed in 2/3 of the Cr3–Cr3 pairs at 2.46 Å and in all of the Cr2–Cr4 pairs at 2.46 Å. An element's sites are numbered as they come in the structure. The real crystal's pattern can be another.", "It isn't an altermagnet, since a translation takes one spin's atoms to the other's, which makes the two spins' bands the same at every k-point. None of the orders that were searched is one.", "The remaining notes are on the crystal's structure and ground state.", "In its magnetic order, a distortion strains the crystal by up to 0.4%, which is averaged out in the structure that is given."]}}